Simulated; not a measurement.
{"formula": "MgAl2SiN4", "space_group": "I-42m", "property": "point defect", "of": {"defect": "Al vacancy"}, "method": {"name": "r²SCAN supercell at one k-point, searched from several starting structures in PBEsol, corrected for its size, and set against HSE06's band edges", "program": "VASP 6.6.1, with our DFT code for the band edges and the permittivity, and pydefect 0.10.1 for the correction", "known_error": "This sort of defect wasn't checked systematically, but donors' levels deeper than 0.1 eV were 0.4 eV from measured ones on average, and anion vacancies' 0.6 eV, and localised holes were up to 0.8 eV too deep; formation energies were 0.5 eV off for Schottky and Frenkel pairs, nearly all in halides, and a like calculation of neutral oxygen vacancies was 0.8 eV off."}, "notes": ["Charges from +3 to −3 were calculated, in a supercell of 80 atoms whose images lie 9.5 Å apart. There, at one mean-value k-point, away from Γ, VASP relaxed 34 defect structures with PBEsol, and then, with r²SCAN, the best at each charge that the defect held. A relaxation stops, often at its first step in the second functional, once it is predicted to gain under 4 meV more in the first or 8 meV in the second, and that gain is counted. One that runs out of steps may have up to 50 meV left. The size correction (after Kumagai and Oba) uses a static permittivity of 7.8 to 8.6 by axis.", "Aligned by the mean electrostatic potential, HSE06's valence-band top lies 0.69 eV below r²SCAN's, and its conduction-band bottom 0.01 eV below r²SCAN's, whose gap is 3.80 eV with the supercell's settings. Unless it is said below, a deep level stays put while those edges move, so its depth changes by that edge's shift.", "At a charge of −1 or above, the vacancy's holes can bond the anions around it in many ways. So further starting structures brought those anions together, or moved one towards the empty site. The most promising new structures, if any, were also relaxed in r²SCAN, and count where it finds them clearly lower. A still lower one isn't ruled out.", "N₂ is taken as no richer than at 1000 K and 1 bar, and all else is at 0 K.", "The remaining notes are on the crystal's structure and ground state.", "The gap in r²SCAN is typically 20 to 30% too narrow, by our tests."], "caution": "Some of these results are doubtful; see the notes after them.", "values": {"host_band_gap_eV": 4.48, "stable_charges": null, "transition_levels": [{"charges": "-1/-2", "above_valence_band_eV": null, "below_conduction_band_eV": null}, {"charges": "-2/-3", "above_valence_band_eV": 3.4, "below_conduction_band_eV": 1.09, "kind": "hole localised at the defect"}], "formation_energy_with_fermi_level_at_valence_band_top_eV": {"+3": 4.89, "+2": 6.19, "-1": null, "-2": 11.73, "-3": 15.13}, "formation_energy_with_fermi_level_in_mid_gap_eV": 7.25, "growth_for_these_energies": {"favours_the_defect": "most", "chemical_potentials_from_elements_at_0_K_eV": {"Al": -2.23}, "in_equilibrium_with": ["the phases into which the crystal would decompose, in its place", "N₂ gas at 1000 K and 1 bar", "solid AlN from the Materials Project"]}, "opposite_growth": {"chemical_potentials_from_elements_at_0_K_eV": {"Al": -0.68}, "in_equilibrium_with": ["the phases into which the crystal would decompose, in its place", "elemental Si", "solid AlN from the Materials Project", "solid MgSiN₂ from the Materials Project", "solid Mg₂Si from the Materials Project"], "adds_to_formation_energy_eV": 1.56}, "unpaired_electrons": {"-2": 1, "-3": 0}}, "structure": {"cell": {"a": 4.466, "c": 8.417}, "sites": [["Mg", "2a", 0, 0, 0], ["Al", "4d", 0, 0.5, 0.25], ["Si", "2b", 0, 0, 0.5], ["N", "8i", 0.2211, 0.2211, 0.3737]], "relaxed_in": "r²SCAN", "starting_structure": "a calculated one from the Alexandria database"}, "ground_state": {"method": "r²SCAN", "program": "our DFT code", "energy_above_hull_meV_per_atom": 43, "magnetic_order": "none"}, "notes_on_the_results": {"notes": ["At the level (−2/−3) the hole is localised on a single N (one with 1 Al, 1 Mg and 1 Si neighbours). Its energy is taken from the orbital that it empties, in the distorted cell with that orbital filled, since r²SCAN would spread it out, and moves with the valence-band top from r²SCAN to HSE06.", "At a charge of −3, its 4 nearest N (at first 1.90 Å away) move about 0.25 Å outwards. At a charge of +2, with one unpaired electron and 52% of the atoms' spin on one Si and three N, one N atom nearby moves 2.1 Å, into the empty site, and then has 3 N at 1.53 to 1.64 Å. At a charge of +3, one N atom nearby moves 2.1 Å, into the empty site, and then has 3 N at 1.53 to 1.62 Å. At a charge of −2 the defect has the localised hole. 73% of its orbital is on one N, with 7% on another N nearby. The first N's bond to Si, of 1.66 Å, lengthens by 0.06 Å, its bond to Al, of 1.79 Å, lengthens by 0.07 Å, and its bond to Mg, of 1.96 Å, lengthens by 0.04 Å.", "These energies put the crystal 43 meV per atom above its competing phases of other formulas, so it is taken as level with them, which narrows the chemical potentials' range or fixes them.", "The following capture's numbers are only for information, and aren't settled, since it isn't known whether both of its states are stable. At a charge of +3 the defect can capture an electron from the conduction-band bottom, which frees 3.18 eV. The atoms then move, by 2.0 amu^½ Å in mass-weighted distance, and give 1.05 eV to phonons, so the emission peaks at 2.14 eV. Of that relaxation, 0.17 eV is the correction for the cell's size, mostly for the ions' polarisation beyond it. The motion and its forces are only those within the cell. By the forces that set off that motion, the phonons' mean energy is 61 meV, and so the Huang–Rhys factor is 17. That makes the band 0.59 eV wide at half its height in the cold, and 0.65 eV at 300 K. The two states' parabolas cross 1.1 eV up, which is the classical barrier to capture without light. Any error in HSE06's gap passes into these energies.", "These further numbers aren't settled. States at a charge of +1, 0 and −1 aren't counted, since this method can't put a further, loosely held hole on the same footing as the trapped first one. If they are counted, then by r²SCAN's own states, at +3, +2, +1, 0, −1, −2 and −3, without the trapped one, (+2/+1) lies 0.42 eV inside the valence band, (+3/+1) lies 0.44 eV above the valence-band top, (+1/0) lies 1.26 eV above the valence-band top, (0/−1) lies 2.22 eV below the conduction-band bottom and (−1/−2) lies 1.82 eV below the conduction-band bottom. The formation energy in mid-gap is then 7.03 eV, under the conditions of growth that favour the defect most.", "With the Fermi level at the valence-band top, Si on Al's site and a distant vacancy of Si together cost 3.3 eV less, so there this vacancy may turn into such a pair. With the Fermi level at the conduction-band bottom, Mg on Al's site and a distant vacancy of Mg together cost 2.0 eV less, so there this vacancy may turn into such a pair. By this method a hole also traps itself in the perfect crystal, by 0.37 eV, so no more than the rest of its depth binds it to the defect. Whether a charge more positive than −1 is stable isn't known, since that turns on an energy that this method can't give.", "These numbers aren't settled, and are only for information. The charges that came out stable are +3, +2, −2 and −3. With the Fermi level at the valence-band top, the formation energy came out at 11.48 eV or less at a charge of −1. A bound isn't a run's energy, but that of the next charge with a weakly bound carrier added. Counted from the valence-band top, the runs put the level (+3/+2) at 1.30 eV and the level (+2/−2) at 1.39 eV.", "The size correction reaches 3.0 eV, so the energy at a charge of −3 is less sure. At a charge of +2 and +3 it has in effect become N on Al's site beside a vacancy of N. No barrier to that change was calculated, so a plain vacancy may persist, with other levels. Only the nearest neighbours are listed, so longer bonds may be left out. HSE06 often makes so wide a gap too narrow, by a few tenths of an eV or, in the widest, by over 2 eV, so levels may lie further from one edge or both than is given, and one just inside the true gap may be missed. The edges' error also passes into the formation energies of charged states, and of those with a shallow or localised carrier."]}, "run_times": {"this_property": ["Our DFT code, r²SCAN single point (8 atoms, 5×5×5 k-mesh): 6 s on 4 vCPUs (AMD EPYC).", "Our DFT code, HSE06 single point with band energies (8 atoms, 75 k-points, bands at 4 k-points): 20 s on 16 vCPUs (AMD EPYC).", "Our DFT code, r²SCAN single point with band energies (8 atoms, 245 k-points, bands at 4 k-points): 7 s on 4 vCPUs (AMD EPYC).", "Our DFT code, r²SCAN DFPT Γ-point phonons, permittivity and Born charges with their ground state (8 atoms, 5×5×5 k-mesh, further k-points of its own for the field's response): 16 s on 4 vCPUs (Intel Xeon 6975P-C).", "pydefect, finite-size charge corrections, 48 runs: 2 to 4 s each on 4 vCPUs (AMD EPYC), summing to 1.9 min.", "Its runs, timed or not, include those on the perfect crystal, and any on an element, but not those behind its hull of competing phases."]}}